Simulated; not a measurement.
{"formula": "CsReCl6", "space_group": "R-3", "property": "magnetic ordering temperature, exchange couplings and magnons", "method": {"name": "r²SCAN linear response, with a classical Monte Carlo", "program": "The DFT code and UppASD 6.0.2"}, "notes": ["These values belong to the calculated collinear order, which may well not be the real one, and another order would have others.", "The spins are turned slightly, with all the electrons free to relax, and the energy is mapped on E = −Σ J e·e over pairs of unit vectors, so a positive J favours parallel spins.", "The Curie–Weiss temperature is much rougher than an ordering temperature, and can have the wrong sign where couplings compete.", "A coupling's neighbours are the number of such pairs that an atom of its first site has, on average.", "The values leave out spin–orbit coupling.", "The remaining notes are on the crystal's structure and ground state.", "Without a U, r²SCAN+rVV10 can turn an insulating oxide or halide with moments into a metal.", "The magnetic orders were compared without spin–orbit coupling, which is strong on Re, and can change which is lowest.", "r²SCAN+rVV10 can give a metal moments that are too large, or that the real one lacks, and can choose the wrong order."], "caution": "Some of these results are doubtful; see the notes after them.", "values": {"curie_temperature_K": 179, "mean_field_temperature_K": 247, "curie_weiss_temperature_K": 247, "model_keeps_the_order": true, "magnon_bandwidth_meV": 124, "spin_wave_stiffness_meV_Å2": 385, "exchange_stiffness_pJ_per_m": 1.4, "mean_spins_with_what_they_induce_μB": {"Re": 2.0}, "chief_couplings": [{"pair": "Re–Re", "distance_Å": 6.08, "neighbours": 6, "J_meV": 10.3}, {"pair": "Re–Re", "distance_Å": 7.91, "neighbours": 6, "J_meV": 0.29}, {"pair": "Re–Re", "distance_Å": 9.25, "neighbours": 6, "J_meV": 0.13}]}, "structure": {"cell": {"a": 9.246, "c": 8.751}, "sites": [["Cs", "3a", 0, 0, 0], ["Re", "3b", 0, 0, 0.5], ["Cl", "18f", 0.046, 0.2235, 0.6531]], "relaxed_in": "r²SCAN+rVV10", "starting_structure": "a calculated one, made by putting other elements into a structure from the Materials Project or the Crystallography Open Database and relaxing it with the learned potential PET-OMat"}, "ground_state": {"method": "r²SCAN+rVV10", "program": "dft", "energy_above_hull_meV_per_atom": 6, "magnetic_order": "ferromagnetic"}, "notes_on_the_results": {"notes": ["An oxide or a halide without a gap is often a false metal, whose couplings can be far from the real crystal's.", "In this calculation it is a metal.", "All of one atom's couplings add up to: Re +63.8 meV. The model fades them out between 12 and 24 Å, and each sum is of the faded ones, though the chief couplings are given whole.", "In the model this order is stable against every small turn, so no spiral, canting or other order lies lower.", "The magnons are from linear spin-wave theory without anisotropy. Their stiffness is the geometric mean of three principal values that run from 280 to 450 meV Å². The higher magnons would be broadened by the electrons' spin flips.", "The response is on a k-mesh of 512 points, with a smearing of 0.1 eV.", "A metal's distant couplings converge slowly. In our test on 142 metals of up to 16 atoms, by the force theorem, a k-mesh 1.5 times as fine, with the couplings faded out by 36 Å, changed the mean-field temperature by a median 1%. It changed those stiffnesses and magnon speeds that we would give as values by a median 3%, and one in ten by over 14%, and it reversed the order's stability against small turns in 9 of the metals.", "The remaining notes are on the crystal's structure and ground state.", "The Re ions lie on a symmetry axis and, by a rough count from the net moment, may have their d level partly filled. Uniform strains that split it led to no clearly lower state, but no run started from a Jahn–Teller distortion that alternates from ion to ion. So r²SCAN+rVV10 could have missed a gap that needs such a distortion, or an order of the orbitals or charges.", "Spin–orbit coupling takes the ground state's density of states at the Fermi level from 0.48 to 0.35 per eV per atom."]}, "run_times": {"this_property": ["r²SCAN single point (8 atoms, 81 k-points, spin-polarised, light settings): 11 s on 4 vCPUs (Intel Xeon).", "r²SCAN single point with exchange couplings (8 atoms, 8×8×8 k-mesh, spin-polarised): 6.2 min on 4 vCPUs (Intel Xeon).", "UppASD, classical Heisenberg Monte Carlo temperature scan with the model's ground state and spin waves (1 spin and 134 couplings per cell, supercells of some thousands of spins): 2.5 min on 2 vCPUs (AMD EPYC).", "Together these used 31 vCPU-minutes."]}}